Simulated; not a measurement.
{"material": "Fm-3m CoSi₂(111) on I4/mcm Pt₃Ge(101)", "family": "joints between two conductors", "design": {"substrate": "Pt3Ge", "film": "CoSi2", "fit": 1}, "method": "One abrupt interface between two stoichiometric slabs in vacuum, at 0 K, with the film strained to the substrate. Indices are on the axes of each space group's standard setting. Each crystal was relaxed beforehand in r²SCAN+rVV10 in VASP. The learned potential PET-MAD ranked its faces and endings, and with D3 chose the arrangement, and but for magnetic metals and some other magnets set the film's thinning and inner displacements and each slab's far face, which DFT holds as they are. r²SCAN+rVV10 in our DFT code (PAW, 480 eV, dipole correction) relaxed up to 6 Å on each side of the interface, and the same atoms of each slab alone, for up to three pairs of endings. The values are those of the pair with the highest work of separation less the cost of its two cuts, which is the potential's less what the bare slabs gain in DFT.", "check_against_measurements": {"summary": "The works were compared with published values for 30 pairs. The 6 pairs of solid elements, whose values rest on estimated surface energies, were 0.27 J/m² off (root mean square), but the 24 of a metal on a carbide, nitride or boride, mostly measured as liquid drops and then raised by 28% (the median by which the solid metals' calculated surface energies exceed their liquids' measured surface tensions), were 1.3 J/m² too high on average, and their differences hardly beat predicting none (1.15 against 1.26 J/m²). The work functions of 41 faces, nearly all of elements, were 0.31 eV off, and 0.11 eV too low on average. Works between other compounds, and the distance, are unchecked. About a fifth of the library was added after this comparison: most of its magnets, ordered alloys and semimetals, every crystal of over 24 atoms, and those with Pr, Nd or a noble gas.", "properties": {"work of separation": {"bar": "missed, with an error in a change of 1.18 J/m², against a bar of 0.45 and 1.44 for predicting no change", "least_change_taken_as_resolved": "1.45 J/m²"}, "contact potential": {"bar": "missed, with an error in a change of 0.41 eV, against a bar of 0.30 and 0.82 for predicting no change", "least_change_taken_as_resolved": "0.45 eV"}}}, "warnings": ["Nothing tests how far the two crystals would react in time, or whether this interface could be grown. Other faces, endings or oxygen contents can give very different values."], "caution": "Some of these results are doubtful; see the notes after them.", "substrate": {"formula": "Pt3Ge", "space_group": "I4/mcm", "lattice_lengths_A": [5.519, 5.519, 7.98], "face": "(101)", "cells_in_the_ending": 1, "outer_planes_before_relaxing": "Pt₂Ge, Pt at 0.5 Å, Pt₂Ge at 2.4 Å, Pt at 2.8 Å", "on_the_relaxed_bare_face": "each element's outermost atom lies at a depth of 0.0 Å for Ge and 0.1 Å for Pt", "bare_work_function_eV": 5.39}, "film": {"formula": "CoSi2", "space_group": "Fm-3m", "lattice_lengths_A": [5.308, 5.308, 5.308], "face": "(111)", "cells_in_the_ending": 1, "outer_planes_before_relaxing": "Si, Co at 0.8 Å, Si at 1.5 Å", "on_the_relaxed_bare_face": "each element's outermost atom lies at a depth of 0.0 Å for Si and 0.7 Å for Co", "note": "The lattice lengths are the unstrained crystal's, and the bare levels the strained film's.", "bare_work_function_eV": 5.17}, "fit": "7 cells of CoSi₂(111) on 3 of Pt₃Ge(101), with [3-1-2] along [1-3-1], in 80.3 Å² and 156 atoms; the film is strained by −2.3% and −3.7% in the plane and +2.7% along its normal", "values": {"work_of_separation_J_per_m2": 3.33, "shortest_distance_across_A": 2.33, "contact_potential_eV": -0.22}, "standard_errors": {}, "definitions": {"work_of_separation_J_per_m2": "The energy to part the interface into two relaxed slabs, with the film still strained.", "shortest_distance_across_A": "The shortest distance between an atom of the substrate and one of the film.", "contact_potential_eV": "The film's work function less the substrate's, on the bare faces that join."}, "search": ["the learned potential PET-MAD, with D3's dispersion, relaxed 32 placings, and has a work of separation of 3.44 J/m² for this one", "Pt₃Ge ends, before relaxing and in one cell of its face, in Pt₂Ge, Pt at 0.5 Å, Pt₂Ge at 2.4 Å, Pt at 2.8 Å", "CoSi₂ ends, before relaxing and in one cell of its face, in Si, Co at 0.8 Å, Si at 1.5 Å"], "other_endings": [], "bonding": "shortest distance across 2.33 Å (Si–Pt, the film's atom first); contacts within 1.17 times their covalent radii and 0.7 Å of both atoms' shortest: Si–Pt 18.7 per nm² at 2.33–2.68 Å, Co–Ge 1.2 per nm² at 2.49 Å, Si–Ge 1.2 per nm² at 2.54 Å, Co–Pt 11.2 per nm² at 2.59–3.01 Å", "structure": {"cell_A": [[8.278, 4.851, 0.0], [-8.278, 4.851, 0.0], [0.0, 0.0, 38.4]], "symbols": "Pt Pt Ge Pt Pt Pt Ge Pt Pt Pt Ge Pt Pt Pt Ge Pt Pt Pt Ge Pt Pt Pt Ge Pt Pt Pt Ge Pt Pt Pt Ge Pt Pt Pt Ge Pt Pt Pt Ge Pt Pt Pt Ge Pt Pt Pt Ge Pt Pt Pt Ge Pt Pt Pt Ge Pt Pt Pt Ge Pt Pt Pt Ge Pt Pt Pt Ge Pt Pt Pt Ge Pt Si Co Si Si Co Si Si Co Si Si Co Si Si Co Si Si Co Si Si Co Si Si Co Si Si Co Si Si Co Si Si Co Si Si Co Si Si Co Si Si Co Si Si Co Si Si Co Si Si Co Si Si Co Si Si Co Si Si Co Si Si Co Si Si Co Si Si Co Si Si Co Si Si Co Si Si Co Si Si Co Si Si Co Si", "substrate_atoms": 72, "positions_from_the_learned_potential_A": [[-1.05, 5.62, 7.04], [-0.19, 8.44, 7.21], [-5.4, 3.52, 6.91], [1.61, 6.29, 7.28], [3.68, 7.29, 9.13], [0.06, 5.18, 9.5], [2.58, 5.09, 9.25], [1.04, 7.82, 9.68], [-3.8, 4.01, 11.4], [2.76, 6.63, 11.66], [-0.0, 6.63, 11.66], [-6.58, 4.39, 11.93], [1.06, 5.6, 13.67], [0.05, 8.22, 13.89], [-5.53, 3.33, 13.87], [-1.8, 6.15, 14.14], [1.71, 7.06, 15.94], [-0.29, 4.91, 16.05], [3.15, 5.11, 16.59], [-0.98, 7.67, 16.41], [0.91, 8.37, 19.44], [2.76, 6.28, 18.81], [0.42, 6.32, 18.0], [-4.84, 4.4, 18.79], [-6.57, 5.62, 7.04], [2.57, 3.59, 7.21], [5.64, 3.52, 6.91], [-3.91, 6.29, 7.28], [-1.84, 7.29, 9.13], [-5.46, 5.18, 9.5], [-2.94, 5.09, 9.25], [3.8, 2.97, 9.68], [-1.04, 8.87, 11.4], [-2.76, 6.63, 11.66], [2.76, 1.78, 11.66], [4.46, 4.39, 11.93], [-4.46, 5.6, 13.67], [2.85, 3.33, 13.8], [5.33, 3.45, 14.11], [1.03, 1.14, 14.24], [-3.78, 7.04, 16.3], [-5.5, 4.77, 16.11], [-2.8, 4.78, 16.14], [1.77, 3.19, 16.17], [3.81, 3.59, 18.82], [-1.98, 6.47, 18.72], [2.5, 1.67, 17.89], [6.5, 4.37, 18.76], [4.47, 5.62, 7.04], [-2.95, 3.59, 7.21], [0.12, 3.52, 6.91], [-1.15, 1.44, 7.28], [0.92, 2.44, 9.13], [5.58, 5.18, 9.5], [-0.18, 0.24, 9.25], [-1.72, 2.97, 9.68], [1.72, 4.01, 11.4], [-0.0, 1.78, 11.66], [-2.76, 1.78, 11.66], [-1.06, 4.39, 11.93], [6.58, 5.6, 13.67], [-2.74, 3.37, 14.03], [-0.08, 3.33, 13.96], [3.79, 5.98, 14.25], [-1.04, 2.14, 16.01], [5.52, 4.83, 16.21], [-8.01, 4.9, 16.41], [-3.8, 2.56, 16.79], [-1.68, 3.74, 18.25], [0.18, 1.39, 18.54], [-2.9, 1.74, 19.0], [0.94, 3.96, 18.71], [2.47, 2.18, 31.49], [-5.42, 4.96, 30.82], [0.88, 0.81, 29.97], [-5.42, 4.96, 28.5], [0.88, 0.81, 27.67], [2.45, 2.21, 26.83], [0.88, 0.8, 25.39], [2.38, 2.23, 24.54], [-5.39, 5.06, 23.73], [2.31, 2.27, 22.29], [-5.17, 5.22, 21.39], [0.94, 0.88, 20.72], [-1.08, 1.48, 31.49], [-0.69, 9.12, 30.82], [5.61, 4.97, 29.97], [-0.69, 9.12, 28.5], [5.61, 4.97, 27.67], [-1.1, 1.52, 26.83], [5.61, 4.99, 25.36], [-1.07, 1.52, 24.52], [-0.65, 9.15, 23.75], [-1.05, 1.5, 22.22], [-0.58, 9.1, 21.46], [5.59, 4.82, 20.84], [0.1, 4.95, 31.49], [0.49, 2.88, 30.82], [-1.49, 3.58, 29.97], [0.49, 2.88, 28.5], [-1.49, 3.58, 27.67], [0.08, 4.98, 26.83], [-1.48, 3.59, 25.37], [0.03, 5.03, 24.45], [0.42, 2.98, 23.66], [-0.05, 5.08, 22.15], [0.39, 3.04, 21.31], [-1.62, 3.73, 20.61], [3.65, 5.64, 31.49], [4.04, 3.58, 30.82], [2.06, 4.28, 29.97], [4.04, 3.57, 28.5], [2.06, 4.28, 27.67], [3.63, 5.67, 26.83], [2.01, 4.3, 25.36], [3.61, 5.63, 24.49], [4.02, 3.55, 23.75], [3.6, 5.59, 22.23], [4.07, 3.28, 21.44], [2.19, 4.32, 20.62], [-3.45, 4.26, 31.49], [-3.06, 2.19, 30.82], [3.24, 7.74, 29.97], [-3.06, 2.19, 28.5], [3.24, 7.74, 27.67], [-3.46, 4.29, 26.83], [3.26, 7.7, 25.38], [-3.47, 4.26, 24.56], [-3.06, 2.16, 23.75], [-3.45, 4.14, 22.33], [-3.07, 2.1, 21.42], [-4.99, 2.99, 20.71], [-2.26, 7.72, 31.49], [-1.88, 5.65, 30.82], [-3.85, 6.36, 29.97], [-1.87, 5.65, 28.5], [-3.85, 6.36, 27.67], [-2.28, 7.75, 26.83], [-3.87, 6.37, 25.37], [-2.26, 7.76, 24.58], [-1.97, 5.7, 23.71], [-2.2, 7.8, 22.37], [-2.35, 5.8, 21.36], [-4.0, 6.37, 19.88], [1.28, 8.41, 31.49], [1.67, 6.35, 30.82], [-0.3, 7.05, 29.97], [1.67, 6.35, 28.5], [-0.3, 7.05, 27.67], [1.27, 8.45, 26.83], [-0.27, 7.08, 25.37], [1.33, 8.46, 24.52], [1.64, 6.39, 23.66], [1.43, 8.54, 22.28], [1.61, 6.45, 21.32], [-0.6, 6.99, 20.63]], "relaxed_positions_A": [[-1.05, 5.62, 7.04], [-0.19, 8.44, 7.21], [-5.4, 3.52, 6.91], [1.61, 6.29, 7.28], [3.68, 7.29, 9.13], [0.06, 5.18, 9.5], [2.58, 5.09, 9.25], [1.04, 7.82, 9.68], [-3.8, 4.01, 11.4], [2.76, 6.63, 11.66], [0.0, 6.63, 11.66], [-6.58, 4.39, 11.93], [1.06, 5.6, 13.67], [0.05, 8.21, 13.92], [-5.51, 3.3, 13.84], [-1.78, 6.1, 14.16], [1.71, 7.07, 15.95], [-0.18, 4.93, 16.11], [3.06, 5.01, 16.48], [-1.02, 7.66, 16.44], [1.04, 8.54, 19.47], [2.81, 6.23, 18.69], [0.36, 6.49, 18.1], [-4.65, 4.32, 18.75], [-6.57, 5.62, 7.04], [2.57, 3.59, 7.21], [5.64, 3.52, 6.91], [-3.91, 6.29, 7.28], [-1.84, 7.29, 9.13], [-5.46, 5.18, 9.5], [-2.94, 5.09, 9.25], [3.8, 2.97, 9.68], [-1.04, 8.87, 11.4], [-2.76, 6.63, 11.66], [2.76, 1.78, 11.66], [4.46, 4.39, 11.93], [-4.46, 5.6, 13.67], [2.84, 3.33, 13.84], [5.36, 3.42, 14.07], [1.06, 1.12, 14.19], [-3.75, 7.01, 16.31], [-5.49, 4.78, 16.1], [-2.71, 4.78, 16.15], [1.74, 3.02, 16.23], [4.01, 3.43, 18.82], [-2.08, 6.53, 18.81], [2.64, 1.57, 17.98], [6.58, 4.46, 18.74], [4.47, 5.62, 7.04], [-2.95, 3.59, 7.21], [0.12, 3.52, 6.91], [-1.15, 1.44, 7.28], [0.92, 2.44, 9.13], [5.58, 5.18, 9.5], [-0.18, 0.24, 9.25], [-1.72, 2.97, 9.68], [1.72, 4.01, 11.4], [0.0, 1.78, 11.66], [-2.76, 1.78, 11.66], [-1.06, 4.39, 11.93], [6.58, 5.6, 13.67], [-2.77, 3.37, 14.01], [-0.03, 3.34, 13.91], [3.8, 5.95, 14.25], [-1.07, 2.21, 15.93], [5.48, 4.82, 16.22], [-8.03, 4.88, 16.29], [-3.77, 2.55, 16.68], [-1.65, 3.79, 18.29], [0.22, 1.53, 18.32], [-2.89, 1.83, 19.0], [0.96, 4.13, 18.69], [2.48, 2.24, 31.53], [-5.41, 5.02, 30.86], [0.9, 0.87, 30.0], [-5.4, 5.02, 28.54], [0.9, 0.87, 27.71], [2.47, 2.27, 26.87], [0.93, 0.85, 25.41], [2.45, 2.26, 24.48], [-5.47, 5.05, 23.65], [2.46, 2.25, 22.15], [-5.64, 4.94, 21.29], [0.82, 1.22, 20.55], [-1.06, 1.54, 31.53], [-0.68, 9.18, 30.86], [5.63, 5.03, 30.0], [-0.67, 9.18, 28.54], [5.63, 5.03, 27.71], [-1.08, 1.57, 26.87], [5.67, 5.09, 25.4], [-1.01, 1.65, 24.51], [-0.6, 9.28, 23.79], [-0.97, 1.72, 22.2], [-0.44, 9.29, 21.46], [5.75, 4.99, 20.86], [0.12, 5.01, 31.53], [0.51, 2.94, 30.86], [-1.47, 3.64, 30.0], [0.51, 2.94, 28.54], [-1.47, 3.64, 27.71], [0.1, 5.04, 26.87], [-1.49, 3.68, 25.4], [0.06, 5.08, 24.52], [0.52, 3.08, 23.63], [-0.12, 5.22, 22.25], [0.56, 3.34, 21.29], [-1.58, 3.84, 20.67], [3.67, 5.7, 31.53], [4.05, 3.63, 30.86], [2.08, 4.33, 30.0], [4.06, 3.63, 28.54], [2.08, 4.34, 27.71], [3.65, 5.73, 26.87], [2.06, 4.33, 25.39], [3.66, 5.69, 24.51], [4.08, 3.61, 23.73], [3.68, 5.63, 22.22], [4.28, 3.41, 21.45], [2.47, 4.28, 20.48], [-3.43, 4.31, 31.53], [-3.04, 2.25, 30.86], [3.26, 7.8, 30.0], [-3.04, 2.25, 28.54], [3.26, 7.8, 27.71], [-3.45, 4.35, 26.87], [3.29, 7.76, 25.41], [-3.5, 4.36, 24.52], [-3.04, 2.28, 23.74], [-3.55, 4.32, 22.21], [-3.02, 2.23, 21.45], [-4.99, 2.86, 20.67], [-2.25, 7.78, 31.53], [-1.86, 5.71, 30.86], [-3.83, 6.41, 30.0], [-1.86, 5.71, 28.54], [-3.84, 6.41, 27.71], [-2.26, 7.81, 26.87], [-3.84, 6.45, 25.4], [-2.21, 7.87, 24.61], [-1.96, 5.78, 23.78], [-2.05, 7.94, 22.4], [-2.18, 5.95, 21.46], [-4.05, 6.2, 20.26], [1.3, 8.47, 31.53], [1.69, 6.41, 30.86], [-0.29, 7.11, 30.0], [1.69, 6.4, 28.54], [-0.29, 7.11, 27.71], [1.28, 8.5, 26.87], [-0.26, 7.12, 25.43], [1.34, 8.46, 24.56], [1.69, 6.35, 23.71], [1.34, 8.31, 22.34], [1.62, 6.26, 21.24], [-0.5, 7.16, 20.62]], "largest_force_eV_per_A": 0.044}, "notes_on_the_results": {"warnings": ["The joined cell has rearranged, moving an atom of Pt in Pt₃Ge by 1.3 Å, and another search could end elsewhere."]}, "run_times": ["structure search with the learned potential PET-MAD and D3 (156 atoms): 328 s on 16 vCPUs (AMD EPYC).", "r²SCAN+rVV10 relaxation of a slab in our DFT code, 3 runs (72 to 156 atoms): 84 to 785 s each on 16 vCPUs (AMD EPYC, Intel Xeon).", "r²SCAN+rVV10 single point of a slab in our DFT code, 3 runs (72 to 156 atoms): 92 to 454 s each on 16 vCPUs (AMD EPYC, Intel Xeon)."]}